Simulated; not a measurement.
{"formula": "Sc4ZrAg", "space_group": "P4/mmm", "property": "relaxed structure and formation energy", "method": {"name": "r²SCAN", "program": "dft", "known_error": "On alloys and other crystals with few anions or none in our tests, it missed measured formation enthalpies by 0.05 eV per atom and volumes by 1.5% on average. Its competing phases and elements may have used any of our builds. Put on one zero, their energies agreed within 0.13 meV per atom in nine of ten, but about one magnetic run in fifty ended in another state."}, "notes": ["A learned potential took the relaxation's first steps, and DFT finished it. No distortion of lower symmetry was looked for, except any that an order of spins or orbitals brings, so the crystal may be unstable against one.", "The hull is built from a list of measured and predicted phases of these elements, in the same method. Most of those were relaxed by a learned potential and then loosely by DFT, which in a few left the potential's cell as it was.", "In our tests the cohesive energies of 22 transition metals missed by 0.4 eV per atom on average, and a compound carries its elements' errors in proportion.", "The states at the Fermi level are averaged over about 0.1 eV.", "A label such as Sc1 counts that element's sites, in the structure's order.", "The formation energy is relative to hcp Sc (ferromagnetic in r²SCAN, unlike the real metal; the moments lower that metal by about 40 meV per Sc atom), ω-Zr (lower in r²SCAN than its usual form) and fcc Ag.", "Our list of phases has no other structure of this formula, so none was compared.", "r²SCAN can give a metal moments that are too large, or that the real one lacks, and can choose the wrong order."], "caution": "Some of these results are doubtful; see the notes after them.", "structure": {"cell": {"a": 3.331, "c": 12.425}, "sites": [["Sc", "2g", 0, 0, 0.3566], ["Sc", "2h", 0.5, 0.5, 0.1739], ["Zr", "1a", 0, 0, 0], ["Ag", "1d", 0.5, 0.5, 0.5]], "relaxed_in": "r²SCAN", "before_relaxation": {"source": "a calculated one from the Alexandria database", "space_group": "P4/mmm", "cell": {"a": 3.231, "c": 13.146}, "sites": [["Sc", "2g", 0, 0, 0.3543], ["Sc", "2h", 0.5, 0.5, 0.1688], ["Zr", "1a", 0, 0, 0], ["Ag", "1d", 0.5, 0.5, 0.5]]}}, "values": {"formation_energy_eV_per_atom": -0.042, "energy_above_hull_meV_per_atom": 59, "cohesive_energy_eV_per_atom": 4.15, "band_gap_eV": 0.0, "states_at_fermi_level_per_eV_per_atom": 0.91, "unenhanced_sommerfeld_coefficient_mJ_per_K2_per_mol_of_atoms": 2.15, "density_g_per_cm3": 4.56, "volume_Å3_per_atom": 22.98, "magnetic_order": "antiferromagnetic", "kind_of_order_is_decided_in_this_method": false, "net_moment_μB_per_formula_unit": 0.0, "dimensions_of_bonding": 3, "is_polar": false, "nearest_neighbours_Å": {"Sc–Ag": 2.95, "Sc–Zr": 3.2}, "neighbours": {"Sc1": "4 Ag at 2.95 Å and 9 Sc (4 at 3.27, 4 at 3.33 and 1 at 3.56 Å)", "Sc2": "4 Zr at 3.20 Å and 8 Sc (4 at 3.27 and 4 at 3.33 Å) [cuboctahedron]", "Zr": "8 Sc at 3.20 Å and 4 Zr at 3.33 Å [cuboctahedron]", "Ag": "8 Sc at 2.95 Å and 4 Ag at 3.33 Å [distorted cuboctahedron]"}, "lowest_mixture_of_other_formulas": [{"formula": "Sc2Ag", "space_group": "Fd-3m", "share_of_atoms": 0.5, "formation_energy_eV_per_atom": -0.195, "structure_is_from": "Alexandria"}, {"formula": "Sc", "share_of_atoms": 0.312}, {"formula": "ScZr8", "space_group": "P6/mmm", "share_of_atoms": 0.188, "formation_energy_eV_per_atom": -0.02, "structure_is_by_analogy": true}], "energy_above_that_mixture_meV_per_atom": 59}, "notes_on_the_results": {"notes": ["The magnetic order is undecided, since the lowest states are too close to rank with confidence."]}, "run_times": {"relaxation_and_ground_state": ["The learned potential PET-MAD, first guess at the structure, which DFT may not use (6 atoms): 12 s on 4 vCPUs (AMD EPYC).", "r²SCAN single point, 14 runs: from 6 s (6 atoms, 256 k-points, light settings) to 1.8 min (12 atoms, 128 k-points, spin-polarised, light settings) on 4 vCPUs, summing to 8.9 min.", "r²SCAN single point, 3 runs (12 atoms, spin-polarised): from 27 s (128 k-points, light settings) to 61 s (338 k-points) on 16 vCPUs, summing to 2.5 min.", "r²SCAN relaxation (6 atoms, 256 k-points, spin-polarised, 8 steps): 19 s on 16 vCPUs (Intel Xeon).", "r²SCAN single point, 5 runs (spin-polarised, light settings): from 25 s (6 atoms, 256 k-points) to 3.3 min (12 atoms, 128 k-points) on 4 vCPUs, summing to 6.3 min.", "r²SCAN single point with band energies (12 atoms, 338 k-points, bands at 100 k-points, spin-polarised): 41 s on 16 vCPUs (Intel Xeon).", "Together these used 2.0 vCPU-hours."]}}